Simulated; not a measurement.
{"formula": "CdSnSbP", "space_group": "Cc", "property": "point defect", "of": {"defect": "Al on Sn's site"}, "method": {"name": "HSE06 supercell at one k-point, with the atoms held where r²SCAN+rVV10 left them after a search in PBEsol, and corrected for its size", "program": "VASP 6.6.1, with our DFT code for the band gap and the permittivities, and pydefect 0.10.1 for the correction", "known_error": "Only two deep acceptors' levels were checked, which were 0.06 and 0.13 eV deeper than measured."}, "notes": ["Only the nearest neighbours are listed, so longer bonds may be left out.", "A shallow level's depth isn't the hybrid's own, since the model takes its mass and permittivity from the study in r²SCAN."], "caution": "Some of these results are doubtful; see the notes after them.", "values": {"host_band_gap_eV": 0.59, "stable_charges": [0, -1], "transition_levels": [{"charges": "0/-1", "above_valence_band_eV": 0.02, "below_conduction_band_eV": 0.57, "kind": "shallow acceptor"}]}, "structure": {"cell": {"a": 8.801, "b": 8.81, "c": 7.432, "beta": 125.24}, "sites": [["Cd", "4a", 0, 0.1485, 0], ["Sn", "4a", 0.0355, 0.3877, 0.5012], ["Sb", "4a", 0.1457, 0.121, 0.7504], ["P", "4a", 0.1446, 0.3806, 0.251]], "relaxed_in": "r²SCAN+rVV10", "starting_structure": "a calculated one from the Open Quantum Materials Database"}, "ground_state": {"method": "r²SCAN+rVV10", "program": "our DFT code", "energy_above_hull_meV_per_atom": 20, "magnetic_order": "none"}, "notes_on_the_results": {"notes": ["Charges from +1 to −1 were calculated, in a supercell of 48 atoms whose images lie 11.5 Å apart. There, at one mean-value k-point, away from Γ, VASP relaxed ten defect structures with PBEsol, and then, with r²SCAN+rVV10, the best at each charge that the defect held. A relaxation stops, often at its first step in the second functional, once it is predicted to gain under 4 meV more in the first or 8 meV in the second, and that gain is counted. One that runs out of steps may have up to 50 meV left. The size correction (after Kumagai and Oba) uses a static permittivity of 13.7 to 14.7 by axis, from our DFT code's perturbation theory with r²SCAN. That functional gives this crystal a direct gap of only 0.31 eV, so the permittivity is a rough one, from a coarse k-mesh that avoids the points of high symmetry.", "VASP then ran HSE06 on two of the defect's structures and on the perfect cell, with the atoms held. Those are the states that were stable in r²SCAN or might become so, and the hybrid hasn't tested any other charge. The valence-band top is the perfect cell's highest level, moved by r²SCAN's step from its k-point to the true top, and the gap of 0.6 eV is HSE06's by our DFT code. These values leave out spin–orbit coupling, which narrows the ground state's gap by 0.07 eV.", "As the Fermi level rises through the gap, the defect's charge goes from 0 to −1. (0/−1) is shallow: no deeper state of its hole was found, and a hydrogen-like model with a calculated band mass of 0.26 free-electron masses binds it by roughly 0.018 eV. No positive state was found to be stable in the gap.", "Counting from the valence-band top, the study from r²SCAN+rVV10's energies, in the same gap, has (0/−1) shallow, about 0.018 eV from the valence-band top by a hydrogen-like model.", "At a charge of −1, it has 2 P at 2.38 Å and 2 Sb at 2.67 Å, where Sn had 2 P at 2.54 Å and 2 Sb at 2.80 Å.", "In HSE06 some of the charge is in a band at a charge of 0, so that state is left out.", "These further numbers aren't settled. A state at a charge of 0 isn't counted, since some of the charge is in a band. If it is counted, then by HSE06's own states, at 0 and −1, (0/−1) lies 0.08 eV inside the valence band. The energy of so spread a hole depends on the cell. At its one k-point, the perfect crystal's highest filled level lies 0.33 eV below the valence-band top, and the hole gains up to 0.09 eV by exchange with itself.", "The remaining notes are on the crystal's structure and ground state.", "In r²SCAN+rVV10, a gap as narrow as this crystal's is often half the real one, or less."]}, "run_times": {"this_property": ["Our DFT code, r²SCAN single point, 2 runs (8 atoms): 9 s (36 k-points) and 16 s (180 k-points) on 4 vCPUs (Intel Xeon 6975P-C).", "Our DFT code, r²SCAN single point with band energies, 5 runs (8 atoms): from 8 s (100 k-points, bands at 1 k-point) to 52 s (100 k-points, bands at 177 k-points) on 4 vCPUs, summing to 1.8 min.", "Our DFT code, HSE06 single point with band energies (8 atoms, 75 k-points, bands at 4 k-points): 2.3 min on 16 vCPUs (AMD EPYC).", "Our DFT code, r²SCAN DFPT permittivity and Born charges with their ground state (8 atoms, 32 k-points): 2.9 min on 4 vCPUs (AMD EPYC 9R45).", "Our DFT code, r²SCAN DFPT Γ-point phonons with their ground state (8 atoms, 32 k-points): 21 min on 4 vCPUs (AMD EPYC 9R45).", "pydefect, finite-size charge corrections, 10 runs: 2 to 3 s each on 4 vCPUs, summing to 29 s.", "Its runs, timed or not, include those on the perfect crystal, and the semilocal search for the defect's structures."]}}